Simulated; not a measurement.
{"formula": "Nd4Si3S12", "space_group": "R3c", "property": "electric field gradients and quadrupole couplings", "method": {"name": "r²SCAN", "program": "our DFT code", "known_error": "In our tests on 74 crystals, 83 quadrupole couplings of various elements lay typically 10% from the measured ones, and within 25% four times in five, though small ones can be far off."}, "notes": ["The gradients are for atoms at rest. Vzz is the tensor's principal value of largest size. A coupling is the size of eQVzz/h, for the isotope's tabulated quadrupole moment Q (Stone, IAEA, INDC(NDS)-0833, 2021). A site's number counts its element's sites in the structure's order.", "Any hyperfine field from the 4f moments of Nd is left out.", "The remaining notes are on the crystal's structure and ground state.", "A real form can lie above another if it is made at high pressure or temperature. DFT can also misrank two forms, as r²SCAN puts rutile above anatase, and hcp Co above bcc.", "Nd is calculated as trivalent, with its 4f electrons held in the core, so their moment and levels are left out. Its PAW file is pslibrary's, regenerated with an added f projector that was set by agreement with VASP.", "The gap in r²SCAN is usually too narrow, but the 4f levels that are left out, above all Pr's and Tb's, can really lie inside a wide gap, and make the real one narrower still."], "caution": "Some of these results are doubtful; see the notes after them.", "values": {"sites": {"Nd1": {"Vzz_1e21_V_per_m2": null}, "Nd2": {"Vzz_1e21_V_per_m2": null}, "Si": {"Vzz_1e21_V_per_m2": 1.97, "asymmetry": 0.79}, "S1": {"Vzz_1e21_V_per_m2": 11.6, "asymmetry": 0.44, "Vzz_axis": "towards a neighbouring Si", "isotope": "33S", "quadrupole_coupling_size_MHz": 19.5, "highest_NQR_line_MHz": 10.1}, "S2": {"Vzz_1e21_V_per_m2": 9.45, "asymmetry": 0.49, "Vzz_axis": "towards a neighbouring Si", "isotope": "33S", "quadrupole_coupling_size_MHz": 15.9, "highest_NQR_line_MHz": 8.24}, "S3": {"Vzz_1e21_V_per_m2": 9.04, "asymmetry": 0.22, "Vzz_axis": "towards a neighbouring Si", "isotope": "33S", "quadrupole_coupling_size_MHz": 15.2, "highest_NQR_line_MHz": 7.65}, "S4": {"Vzz_1e21_V_per_m2": 8.85, "asymmetry": 0.46, "Vzz_axis": "towards a neighbouring Si", "isotope": "33S", "quadrupole_coupling_size_MHz": 14.8, "highest_NQR_line_MHz": 7.68}}}, "structure": {"cell": {"a": 19.219, "c": 7.961}, "sites": [["Nd", "6a", 0, 0, 0], ["Nd", "18b", 0.0039, 0.2325, 0.2097], ["Si", "18b", 0.1476, 0.4674, 0.325], ["S", "18b", 0.0657, 0.3991, 0.5182], ["S", "18b", 0.0838, 0.2018, 0.5083], ["S", "18b", 0.1254, 0.0609, 0.7496], ["S", "18b", 0.1531, 0.3809, 0.1698]], "relaxed_in": "r²SCAN", "starting_structure": "a calculated one from the Materials Project"}, "ground_state": {"method": "r²SCAN", "program": "our DFT code", "energy_above_hull_meV_per_atom": 15, "magnetic_order_without_4f_moments": "none"}, "notes_on_the_results": {"notes": ["In 10²¹ V/m², Vzz comes out as −8.77 (asymmetry 0.00) at Nd1 and +11.3 (asymmetry 0.82) at Nd2. That isn't given as a value, since the 4f electrons are frozen as a round shell, which leaves out their own gradient.", "By Löwdin's projections, S1's p orbital along the axis of Vzz holds 1.35 electrons, and the two across it 1.70 each on average; S2's p orbital along the axis of Vzz holds 1.38 electrons, and the two across it 1.68 each on average; S3's p orbital along the axis of Vzz holds 1.39 electrons, and the two across it 1.66 each on average. These counts move charge from anions to cations, so they compare only between sites with like neighbours, and to about 0.03 electron. In our tests such counts followed large changes of a gradient, but not always those of about 10%.", "Where the asymmetry is near 1, Vzz's sign and axis say little.", "The remaining notes are on the crystal's structure and ground state.", "The crystal lies 15 meV per atom above another structure of this formula, one built by analogy with a form of Gd₄Si₃S₁₂, in space group P2_1/c."]}, "run_times": {"this_property": ["Our DFT code, r²SCAN single point with electric field gradients (38 atoms, 54 k-points): 22 s on 16 vCPUs (AMD EPYC).", "Our DFT code, r²SCAN single point (38 atoms, 54 k-points): 53 s on 16 vCPUs (AMD EPYC).", "Together these used 20 vCPU-minutes."]}}